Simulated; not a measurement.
{"formula": "SrLa3MgAlO8", "space_group": "Amm2", "property": "phonon spectrum", "method": {"name": "harmonic phonons by finite displacements in r²SCAN", "program": "Our DFT code for the forces and phonopy 4.13 for the interpolation, with our own scripts for the force constants and sums", "known_error": "In our tests of r²SCAN, 11 of 136 crystals with a measured structure had an imaginary mode, and in 7 crystals whose lowest mode was at 20i to 73i cm⁻¹, VASP's lay within 9 cm⁻¹ of it."}, "notes": ["The force constants are from frozen waves at 6 distinct wavevectors, on a superlattice that is at least 10 Å across.", "The LO–TO splitting is from Born charges and ε∞ found by perturbation theory in our DFT code with r²SCAN.", "The optical frequencies at Γ are without the shift of the longitudinal modes.", "The zone's boundary is listed only where a wave doubles the cell.", "The dispersion's lines are in the reciprocal axes of the conventional cell, and run from Γ up to the wave that doubles the primitive cell. A point with * is interpolated, which is least sure for the lowest branches, and can make a real mode imaginary. At ζ = 0 the longitudinal modes have their shift for that direction.", "A negative frequency is an imaginary one.", "Wavevectors q are in the reciprocal axes of the conventional cell.", "The remaining notes are on the crystal's structure and ground state.", "The gap in r²SCAN is typically 20 to 30% too narrow, by our tests."], "caution": "Some of these results are doubtful; see the notes after them.", "structure": {"cell": {"a": 5.396, "b": 5.415, "c": 12.601}, "sites": [["Sr", "2a", 0, 0, 0], ["La", "2a", 0, 0, 0.2799], ["La", "2b", 0.5, 0, 0.5041], ["La", "2b", 0.5, 0, 0.7825], ["Mg", "2b", 0.5, 0, 0.1374], ["Al", "2a", 0, 0, 0.6434], ["O", "2a", 0, 0, 0.4734], ["O", "2a", 0, 0, 0.8037], ["O", "2b", 0.5, 0, 0.3171], ["O", "2b", 0.5, 0, 0.968], ["O", "8f", 0.2435, 0.2397, 0.6443]], "relaxed_in": "r²SCAN", "starting_structure": "a calculated one from the Materials Project"}, "values": {"has_imaginary_modes": true, "most_imaginary_frequency_cm-1": -24, "most_imaginary_at": "q = (0, 0, 1)", "highest_frequency_cm-1": 763, "optical_frequencies_at_gamma_cm-1": [50, 76, 96, 97, 114, 132, 132, 151, 158, 163, 168, 172, 209, 211, 225, 234, 241, 254, 258, 271, 277, 284, 301, 310, 382, 390, 395, 421, 425, 428, 457, 528, 533, 533, 543, 562, 706, 708, 738], "highest_longitudinal_frequency_at_gamma_cm-1": 751, "frequencies_at_zone_boundary_cm-1": {"q = (0, 0, 1)": [-24, 72, 76, 86, 86, 103, 125, 127, 133, 150, 150, 161, 172, 172, 174, 175, 192, 203, 221, 223, 254, 276, 290, 298, 300, 312, 358, 384, 392, 425, 426, 427, 447, 528, 532, 534, 542, 576, 586, 706, 708, 738], "q = (1/2, 0, 1)": [51, 64, 90, 93, 103, 120, 127, 132, 139, 150, 154, 157, 163, 164, 191, 205, 215, 227, 232, 248, 266, 281, 288, 310, 330, 375, 376, 376, 403, 427, 430, 439, 453, 484, 491, 501, 538, 568, 619, 655, 739, 759], "q = (1/2, 1/2, 1/2)": [69, 88, 89, 93, 105, 111, 121, 122, 136, 140, 166, 168, 199, 202, 211, 216, 230, 246, 255, 265, 271, 277, 330, 337, 341, 366, 373, 388, 394, 402, 403, 433, 455, 465, 485, 485, 590, 599, 660, 695, 697, 709], "q = (1/2, 0, 0)": [74, 75, 92, 100, 103, 103, 110, 125, 129, 137, 150, 165, 175, 187, 194, 194, 225, 230, 231, 257, 285, 286, 303, 315, 324, 338, 348, 386, 387, 394, 418, 421, 427, 489, 513, 516, 549, 576, 619, 655, 740, 763], "q = (0, 1/2, 1/2)": [78, 84, 90, 96, 102, 103, 112, 126, 144, 151, 154, 162, 174, 176, 182, 195, 224, 229, 234, 260, 265, 282, 299, 300, 340, 345, 376, 382, 394, 408, 420, 422, 445, 483, 492, 521, 550, 566, 611, 664, 745, 753]}, "dispersion_cm-1": {"(ζ, 0, 0)": {"ζ = 0": [0, 0, 0, 56, 76, 96, 97, 114, 133, 137, 151, 158, 168, 173, 209, 211, 225, 234, 241, 253, 258, 267, 277, 284, 301, 302, 310, 383, 390, 395, 421, 428, 457, 505, 528, 533, 543, 562, 565, 706, 738, 751], "ζ = 1/4*": [56, 57, 79, 80, 92, 98, 103, 118, 125, 138, 154, 157, 171, 199, 203, 206, 211, 230, 231, 245, 281, 285, 287, 296, 317, 322, 326, 360, 391, 397, 427, 431, 465, 476, 502, 543, 551, 572, 574, 689, 739, 757], "ζ = 1/2": [74, 75, 92, 100, 103, 103, 110, 125, 129, 137, 150, 165, 175, 187, 194, 194, 225, 230, 231, 257, 285, 286, 303, 315, 324, 338, 348, 386, 387, 394, 418, 421, 427, 489, 513, 516, 549, 576, 619, 655, 740, 763]}, "(0, ζ, 0)": {"ζ = 0": [0, 0, 0, 50, 84, 96, 99, 131, 132, 133, 151, 163, 168, 173, 209, 209, 223, 225, 241, 254, 258, 271, 277, 283, 301, 304, 310, 382, 390, 396, 421, 425, 457, 506, 528, 533, 543, 562, 562, 708, 738, 747], "ζ = 1/2*": [70, 89, 95, 96, 101, 103, 120, 128, 131, 141, 149, 163, 182, 182, 187, 192, 223, 231, 243, 257, 259, 283, 305, 314, 324, 337, 373, 376, 391, 416, 422, 427, 447, 477, 492, 524, 547, 566, 611, 664, 745, 753], "ζ = 1": [-24, 72, 76, 86, 86, 103, 125, 127, 133, 150, 150, 161, 172, 172, 174, 175, 192, 203, 221, 223, 254, 276, 290, 298, 300, 312, 358, 384, 392, 425, 426, 427, 447, 528, 532, 534, 542, 576, 586, 706, 708, 738]}, "(0, 0, ζ)": {"ζ = 0": [0, 0, 0, 50, 76, 96, 97, 114, 132, 133, 151, 158, 163, 168, 173, 211, 215, 234, 241, 254, 258, 271, 272, 284, 301, 310, 375, 382, 395, 413, 425, 428, 455, 528, 533, 533, 541, 560, 599, 706, 708, 738], "ζ = 1/2*": [45, 47, 58, 80, 84, 94, 95, 119, 130, 135, 156, 163, 167, 172, 172, 182, 203, 222, 230, 232, 272, 276, 279, 299, 300, 300, 373, 388, 390, 414, 425, 428, 451, 528, 532, 533, 542, 566, 595, 706, 708, 738], "ζ = 1": [-24, 72, 76, 86, 86, 103, 125, 127, 133, 150, 150, 161, 172, 172, 174, 175, 192, 203, 221, 223, 254, 276, 290, 298, 300, 312, 358, 384, 392, 425, 426, 427, 447, 528, 532, 534, 542, 576, 586, 706, 708, 738]}}, "density_of_states": {"bin_width_cm-1": 40, "percent_of_modes": [0, 4, 12, 10, 10, 7, 7, 7, 5, 5, 8, 5, 3, 3, 4, 1, 1, 2, 4, 0], "percent_imaginary": "<0.1"}, "mean_frequency_cm-1": null, "zero_point_energy_meV_per_atom": null, "vibrational_entropy_J_per_K_mol_atoms": null, "isochoric_heat_capacity_J_per_K_mol_atoms": null}, "ground_state": {"method": "r²SCAN", "program": "our DFT code", "energy_above_hull_meV_per_atom": 5, "magnetic_order": "none"}, "notes_on_the_results": {"notes": ["There are imaginary modes at 1 of the 6 wavevectors that were calculated. The lowest calculated mode is 24i cm⁻¹ at the zone-boundary point q = (0, 0, 1). It has 65% of its kinetic energy on O and 35% on La, and moves the atoms mostly along b. O moves furthest. So the crystal would probably distort at 0 K, unless zero-point motion prevents it. Heat can make such a structure stable, which harmonic phonons can't show.", "The sums over the modes don't count as values, since they need every mode to be real. With every imaginary mode taken as a real one of the same size, the sums over the zone give a mean frequency of 313 cm⁻¹, a zero-point energy of 58.1 meV per atom, and at 298 K an entropy of 22.5 and a heat capacity of 20.1 J/(K·mol of atoms)."]}, "run_times": {"this_property": ["Our DFT code, r²SCAN single point (14 atoms, 128 k-points): 31 s on 4 vCPUs (AMD EPYC).", "Our DFT code, r²SCAN single point, 112 runs: from 12 s to 38 s (both of those: 28 atoms, 64 k-points) on 16 vCPUs (AMD EPYC), summing to 42 min.", "Our DFT code, r²SCAN DFPT permittivity and Born charges with their ground state (14 atoms, 75 k-points, further k-points of its own for the field's response): 2.6 min on 4 vCPUs (AMD EPYC 7R43).", "phonopy, phonon spectrum and thermal properties from given force constants (14 atoms): 11 s on 4 vCPUs (Intel Xeon).", "phonopy, phonon density of states from given force constants (14 atoms): 5 s on 4 vCPUs (Intel Xeon).", "phonopy, phonon dispersion from given force constants (14 atoms): 2 s on 4 vCPUs (AMD EPYC).", "Together these used 11 vCPU-hours."]}}